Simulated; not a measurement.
{"formula": "InSb", "space_group": "F-43m", "property": "the elastic constants, and the bulk, shear and Young's moduli", "method": {"name": "small strains, starting from the crystal as relaxed in MS2", "program": "VASP 6.6.1", "run_in": "MS2", "as_run": ["VASP strained the relaxed crystal, in MS2."], "in_general": "The cell is strained slightly along each independent direction, its atoms are relaxed, and the elastic constants are read from the stresses, in the ground state's own method and magnetic order. The moduli are Hill's means for a dense polycrystal at 0 K. They say how a perfect crystal gives at first, and nothing of when it yields or breaks. Our DFT code, VASP or ABINIT gives the forces and stresses, and our own scripts fit the constants to them. Outside our DFT code they also relax the atoms, and they correct VASP's stress for its cutoff."}, "notes": ["VASP strained the relaxed crystal, in MS2."], "values": {"bulk_modulus_in_GPa": 42, "shear_modulus_in_GPa": 21, "Young's_modulus_in_GPa": 53}, "structure": {"cell": {"a": 6.541}, "sites": [["In", "4a", 0, 0, 0], ["Sb", "4c", 0.25, 0.25, 0.25]], "relaxed_in": "MS2", "starting_structure": "a measured one from the Crystallography Open Database"}, "notes_on_the_results": {"notes": ["Elastic constants in GPa (atoms relaxed under strains of about 2%): C₁₁ = 59.9, C₁₂ = 32.4, C₄₄ = 27.3.", "A polycrystal, by Hill's mean: bulk modulus 41.6 GPa, shear modulus 20.7 GPa, Young's modulus 53.3 GPa, Poisson's ratio 0.29."]}, "run_times": {"this_calculation": ["The learned potential PET-OMat, finite-difference Hessian to precondition DFT's relaxation, 2 runs (2 atoms): 12 to 13 s each on 4 vCPUs (AMD EPYC).", "VASP, MS2 relaxation in a fixed cell for the elastic constants, 2 runs (2 atoms, 18×18×18 k-mesh, 2 steps): 8.1 to 11 min each on 16 vCPUs.", "Together these used 5.0 vCPU-hours."]}}